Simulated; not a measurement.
{"formula": "LaGaO3", "space_group": "Pnma", "property": "core-level shift in X-ray photoemission", "of": {"line": "La 3d", "reference": "fcc lanthanum, in space group 225"}, "method": {"name": "r²SCAN without spin–orbit coupling, with a core electron taken out of one atom in a supercell of 80 atoms, and the valence electrons relaxed (ΔSCF). Our own script subtracts the reference crystal's result", "program": "VASP 6.6.1, with our DFT code and pydefect 0.10.1 for a charged supercell's images", "known_error": "We have set no line of La against a measurement, and it may miss by more than other elements' did. In our tests on 16 lines of oxides with a gap, 11 shifts were 0.4 to 1.5 eV above the measured ones, by 1.1 on average, and the others, which were Ti's and those of the narrow-gap Bi₂O₂Se, were up to 0.8 below them."}, "notes": ["The hole leaves the supercell charged. The screening part includes a correction of +0.46 eV for its periodic images, with the electrons' permittivity of 4.6 to 4.7 that our DFT code gives in r²SCAN.", "Counted from the valence band's top, as the known error's measurements of such crystals are too, a shift tells as much of that top as of the atom's charge. Counted from the Fermi level, as most spectra are, the line would lie higher by up to that top's real distance from the conduction band. The top is r²SCAN's, whose error differs between kinds of state, so a small shift between two crystals with unlike tops may be the functional's.", "A real line of La is often split, since a hole can change the filling of the f shell or couple to it, and this gives only one energy for it. The shell needn't screen the hole here as it does in the reference, which can itself shift the line by 1 eV or more. In our tests, a second code's shift was 0.7 eV lower than VASP's for La in LaN, and 1.2 for Ce in CeO₂.", "A positive shift is a higher binding energy than the reference's. The initial-state part is from the level's depth in the ground state, and the screening part is positive where the hole is screened less well than in the reference. Satellites, vibrations and surfaces are left out.", "The level's depth is from the crystal's own cell, and the screening part from two runs of the supercell with the same settings, with the hole and without. There the hole's atom is a species of its own, and the others may have softer PAW files.", "The reference was calculated at its structure as relaxed in r²SCAN.", "The remaining notes are on the crystal's structure and ground state.", "The gap in r²SCAN is typically 20 to 30% too narrow, by our tests."], "values": {"binding_energy_shift_eV": 0.67, "initial_state_part_eV": -3.19, "screening_part_eV": 3.85, "counted_from": "the valence band's top", "reference_counted_from": "the Fermi level"}, "structure": {"cell": {"a": 5.501, "b": 7.782, "c": 5.523}, "sites": [["La", "4c", 0.0203, 0.25, 0.4947], ["Ga", "4a", 0, 0, 0], ["O", "4c", -0.0086, 0.25, 0.9307], ["O", "8d", 0.2262, 0.5371, 0.7267]], "relaxed_in": "r²SCAN", "starting_structure": "a measured one from the Crystallography Open Database"}, "ground_state": {"method": "r²SCAN", "program": "our DFT code", "energy_above_hull_meV_per_atom": 0, "magnetic_order": "none"}, "notes_on_the_results": {"notes": ["Only the shift is given, since we have no measured line of the reference to set a scale."]}, "run_times": {"this_property": ["Our DFT code, r²SCAN DFPT permittivity and Born charges with their ground state (20 atoms, 36 k-points, further k-points of its own for the field's response): 10 s on 16 vCPUs (AMD EPYC).", "pydefect, image-charge correction: 2 s on 4 vCPUs (Intel Xeon).", "Its runs, timed or not, include those on its reference."]}}